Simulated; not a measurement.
{"formula": "LiBaBiS3", "space_group": "Pnma", "property": "electric field gradients and quadrupole couplings", "method": {"name": "r²SCAN", "program": "dft", "known_error": "In our tests on 74 crystals, 83 quadrupole couplings of various elements lay typically 10% from the measured ones, and within 25% four times in five, though small ones can be far off."}, "notes": ["The gradients are for atoms at rest. Vzz is the tensor's principal value of largest size. A coupling is the size of eQVzz/h, for the isotope's tabulated quadrupole moment Q (Stone, IAEA, INDC(NDS)-0833, 2021, and for Bi arXiv:2503.19488). A site's number counts its element's sites in the structure's order. The gradients are calculated with harder PAW data than usual, which can change the gradients at elements other than Bi by about a tenth.", "Spin–orbit coupling is left out, which can move the gradients at and beside Bi. In our tests it moved some heavy elements' by next to nothing, and Bi's in Bi₂Se₃ by over half.", "The remaining notes are on the crystal's structure and ground state.", "Without spin–orbit coupling, the gap in r²SCAN of a compound of Pb, Bi or Po can be far wider than the real one, as it is in PbTe and Bi₂Te₃.", "With spin–orbit coupling a gap in r²SCAN is usually too narrow, so it needn't be nearer the real one than the gap without."], "caution": "Some of these results are doubtful; see the notes after them.", "structure": {"cell": {"a": 10.474, "b": 4.16, "c": 13.619}, "sites": [["Li", "4c", 0.2456, 0.25, 0.2208], ["Ba", "4c", 0.2557, 0.25, 0.4959], ["Bi", "4c", 0.0045, 0.25, 0.7483], ["S", "4c", 0.0584, 0.25, 0.1159], ["S", "4c", 0.2528, 0.25, 0.8196], ["S", "4c", 0.4318, 0.25, 0.1145]], "relaxed_in": "r²SCAN", "starting_structure": "a guess, made by putting other elements into another crystal's structure, and relaxing or resizing it with learned potentials"}, "values": {"sites": {"Li": {"Vzz_1e21_V_per_m2": 0.026, "asymmetry": 0.57, "isotope": "7Li", "quadrupole_coupling_size_MHz": 0.025, "highest_NQR_line_MHz": 0.013}, "Ba": {"Vzz_1e21_V_per_m2": 1.35, "asymmetry": 0.0, "isotope": "137Ba", "quadrupole_coupling_size_MHz": 7.7, "highest_NQR_line_MHz": 3.85}, "Bi": {"Vzz_1e21_V_per_m2": 3.3, "asymmetry": 0.98, "isotope": "209Bi", "quadrupole_coupling_size_MHz": 33.7, "highest_NQR_line_MHz": 5.15}, "S1": {"Vzz_1e21_V_per_m2": -5.6, "asymmetry": 0.29, "isotope": "33S", "quadrupole_coupling_size_MHz": 9.4, "highest_NQR_line_MHz": 4.76}, "S2": {"Vzz_1e21_V_per_m2": 7.52, "asymmetry": 0.29, "isotope": "33S", "quadrupole_coupling_size_MHz": 12.6, "highest_NQR_line_MHz": 6.4}, "S3": {"Vzz_1e21_V_per_m2": -5.88, "asymmetry": 0.34, "isotope": "33S", "quadrupole_coupling_size_MHz": 9.86, "highest_NQR_line_MHz": 5.02}}}, "ground_state": {"method": "r²SCAN", "program": "dft", "energy_above_hull_meV_per_atom": 0, "magnetic_order": "none"}, "notes_on_the_results": {"notes": ["By Löwdin's projections, Bi's p orbital along the axis of Vzz holds 0.70 electrons, and the two across it 0.73 each on average. These counts move charge from anions to cations, so they compare only between sites with like neighbours, and to about 0.03 electron. In our tests an imbalance of under 0.2 electron followed the gradient poorly.", "Where the asymmetry is near 1, Vzz's sign and axis say little."]}, "run_times": {"this_property": ["r²SCAN single point with electric field gradients (24 atoms, 72 k-points, 800 eV cutoff): 32 s on 16 vCPUs (Intel Xeon).", "r²SCAN single point (24 atoms, 72 k-points): 28 s on 16 vCPUs (Intel Xeon).", "Together these used 16 vCPU-minutes."]}}